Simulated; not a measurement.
{"material": "Pm-3n W(100) on P2₁3 CoSi(100)", "family": "joints between two conductors", "design": {"substrate": "CoSi", "film": "W Pm-3n", "fit": 1}, "method": "One abrupt interface between two stoichiometric slabs in vacuum, at 0 K, with the film strained to the substrate. Indices are on the axes of each space group's standard setting. Each crystal was relaxed beforehand in r²SCAN+rVV10 in VASP. The learned potential PET-MAD ranked its faces and endings, and with D3 chose the arrangement, and but for magnetic metals and some other magnets set the film's thinning and inner displacements and each slab's far face, which DFT holds as they are. r²SCAN+rVV10 in our DFT code (PAW, 480 eV, dipole correction) relaxed up to 6 Å on each side of the interface, and the same atoms of each slab alone, for up to three pairs of endings. The values are those of the pair with the highest work of separation less the cost of its two cuts, which is the potential's less what the bare slabs gain in DFT.", "check_against_measurements": {"summary": "The works were compared with published values for 30 pairs. The 6 pairs of solid elements, whose values rest on estimated surface energies, were 0.27 J/m² off (root mean square), but the 24 of a metal on a carbide, nitride or boride, mostly measured as liquid drops and then raised by 28% (the median by which the solid metals' calculated surface energies exceed their liquids' measured surface tensions), were 1.3 J/m² too high on average, and their differences hardly beat predicting none (1.15 against 1.26 J/m²). The work functions of 41 faces, nearly all of elements, were 0.31 eV off, and 0.11 eV too low on average. Works between other compounds, and the distance, are unchecked. About a fifth of the library was added after this comparison: most of its magnets, ordered alloys and semimetals, every crystal of over 24 atoms, and those with Pr, Nd or a noble gas.", "properties": {"work of separation": {"bar": "missed, with an error in a change of 1.18 J/m², against a bar of 0.45 and 1.44 for predicting no change", "least_change_taken_as_resolved": "1.45 J/m²"}, "contact potential": {"bar": "missed, with an error in a change of 0.41 eV, against a bar of 0.30 and 0.82 for predicting no change", "least_change_taken_as_resolved": "0.45 eV"}}}, "warnings": ["Nothing tests how far the two crystals would react in time, or whether this interface could be grown. Other faces, endings or oxygen contents can give very different values."], "caution": "Some of these results are doubtful; see the notes after them.", "substrate": {"formula": "CoSi", "space_group": "P2_13", "lattice_lengths_A": [4.376, 4.376, 4.376], "face": "(100)", "cells_in_the_ending": 1, "outer_planes_before_relaxing": "CoSi, CoSi at 0.9 Å, CoSi at 2.2 Å", "on_the_relaxed_bare_face": "each element's outermost atom lies at a depth of 0.0 Å for Si and 0.0 Å for Co", "bare_work_function_eV": 4.6}, "film": {"formula": "W", "space_group": "Pm-3n", "lattice_lengths_A": [5.037, 5.037, 5.037], "face": "(100)", "cells_in_the_ending": 1, "outer_planes_before_relaxing": "W₃, W at 1.3 Å, W₃ at 2.5 Å", "note": "The lattice lengths are the unstrained crystal's, and the bare levels the strained film's.", "bare_work_function_eV": 5.25}, "fit": "4 cells of W(100) on 5 of CoSi(100), with [010] along [012], in 95.7 Å² and 200 atoms; the film is strained by −2.9% and −2.9% in the plane and +1.8% along its normal", "values": {"work_of_separation_J_per_m2": 4.62, "shortest_distance_across_A": 2.34, "contact_potential_eV": 0.65}, "standard_errors": {}, "definitions": {"work_of_separation_J_per_m2": "The energy to part the interface into two relaxed slabs, with the film still strained.", "shortest_distance_across_A": "The shortest distance between an atom of the substrate and one of the film.", "contact_potential_eV": "The film's work function less the substrate's, on the bare faces that join."}, "search": ["the learned potential PET-MAD, with D3's dispersion, relaxed 32 placings of 2 pairs of endings, and has a work of separation of 4.97 J/m² for this one", "CoSi ends, before relaxing and in one cell of its face, in CoSi, CoSi at 0.9 Å, CoSi at 2.2 Å", "W ends, before relaxing and in one cell of its face, in W₃, W at 1.3 Å, W₃ at 2.5 Å"], "other_endings": ["in the same DFT with W ending in W, W₃ at 1.3 Å, W at 2.5 Å, which ranks 0.70 J/m² behind: contact potential −0.28 eV and work of separation 3.90 J/m², with a bare work function of 4.32 eV for W and W–Co nearest across (its joined cell's furthest atom, of Si, moved 0.87 Å)"], "bonding": "shortest distance across 2.34 Å (W–Co, the film's atom first); contacts within 1.17 times their covalent radii and 0.7 Å of both atoms' shortest: W–Co 23.0 per nm² at 2.34–3.09 Å, W–Si 25.1 per nm² at 2.42–3.14 Å", "structure": {"cell_A": [[4.376, 8.752, 0.0], [-8.752, 4.376, 0.0], [0.0, 0.0, 38.4]], "symbols": "Co Si Si Co Co Si Si Co Co Si Si Co Co Si Si Co Co Si Si Co Co Si Si Co Co Si Si Co Co Si Si Co Co Si Si Co Co Si Si Co Co Si Si Co Co Si Si Co Co Si Si Co Co Si Si Co Co Si Si Co Co Si Si Co Co Si Si Co Co Si Si Co Co Si Si Co Co Si Si Co Co Si Si Co Co Si Si Co Co Si Si Co Co Si Si Co Co Si Si Co Co Si Si Co Co Si Si Co Co Si Si Co Co Si Si Co Co Si Si Co W W W W W W W W W W W W W W W W W W W W W W W W W W W W W W W W W W W W W W W W W W W W W W W W W W W W W W W W W W W W W W W W W W W W W W W W W W W W W W W W", "substrate_atoms": 120, "positions_from_the_learned_potential_A": [[-3.9, 6.13, 6.8], [-1.71, 6.94, 6.74], [-3.96, 8.32, 7.38], [-1.73, 4.79, 7.61], [-2.64, 7.03, 8.89], [-0.41, 6.15, 8.88], [-2.61, 4.78, 9.69], [-0.46, 8.28, 9.77], [-3.92, 6.1, 11.02], [-1.78, 6.97, 11.06], [-3.97, 8.34, 11.88], [-1.73, 4.83, 11.92], [-2.64, 7.02, 13.2], [-0.41, 6.15, 13.25], [-2.59, 4.79, 14.06], [-0.46, 8.28, 14.1], [-3.91, 6.12, 15.37], [-1.72, 6.97, 15.52], [-3.94, 8.34, 16.23], [-1.74, 4.84, 16.23], [-2.68, 7.07, 17.6], [0.16, 6.38, 19.05], [-2.6, 4.85, 18.27], [-0.45, 8.47, 18.29], [-3.9, 10.51, 6.8], [-1.71, 11.31, 6.74], [-3.96, 12.69, 7.38], [-1.73, 9.17, 7.61], [-2.64, 11.4, 8.89], [-0.41, 10.52, 8.88], [-2.61, 9.16, 9.69], [-4.84, 3.9, 9.77], [-3.92, 10.47, 11.02], [-1.78, 11.34, 11.06], [-3.97, 12.72, 11.88], [-1.73, 9.21, 11.92], [-2.64, 11.4, 13.2], [-0.41, 10.53, 13.25], [-2.59, 9.15, 14.07], [-4.84, 3.92, 14.1], [-3.91, 10.48, 15.36], [-1.77, 11.36, 15.44], [-3.95, 12.72, 16.23], [-1.73, 9.24, 16.27], [-2.66, 11.39, 17.6], [-0.39, 10.6, 17.71], [-2.73, 9.23, 18.44], [-4.86, 4.0, 18.38], [0.47, 1.76, 6.8], [-6.08, 6.94, 6.74], [0.42, 3.94, 7.38], [-6.11, 4.79, 7.61], [-7.01, 7.03, 8.89], [-4.78, 6.15, 8.88], [-6.98, 4.78, 9.69], [-4.84, 8.28, 9.77], [0.46, 1.72, 11.02], [-6.16, 6.97, 11.06], [0.41, 3.97, 11.88], [-6.11, 4.83, 11.92], [-7.02, 7.02, 13.2], [-4.79, 6.15, 13.25], [-6.97, 4.78, 14.06], [-4.83, 8.28, 14.11], [0.46, 1.73, 15.37], [-6.16, 6.97, 15.44], [0.37, 3.99, 16.28], [-6.11, 4.85, 16.27], [-7.06, 6.95, 17.59], [-4.82, 6.2, 17.69], [-6.92, 4.73, 18.49], [-4.8, 8.35, 18.43], [0.47, 6.13, 6.8], [2.67, 6.94, 6.74], [0.42, 8.32, 7.38], [-6.11, 9.17, 7.61], [1.74, 7.03, 8.89], [-4.78, 10.52, 8.88], [1.77, 4.78, 9.69], [3.92, 8.28, 9.77], [0.46, 6.1, 11.02], [2.6, 6.97, 11.06], [0.41, 8.34, 11.88], [-6.11, 9.21, 11.92], [1.73, 7.02, 13.2], [-4.79, 10.53, 13.25], [1.78, 4.77, 14.05], [3.93, 8.28, 14.1], [0.48, 6.07, 15.32], [2.6, 6.96, 15.41], [0.41, 8.27, 16.21], [-6.09, 9.19, 16.24], [1.74, 6.99, 17.53], [-4.8, 10.51, 17.68], [1.71, 4.7, 18.26], [3.87, 8.29, 18.34], [0.47, 10.51, 6.8], [-1.71, 2.56, 6.74], [-3.96, 3.94, 7.38], [2.64, 9.17, 7.61], [-2.64, 2.65, 8.89], [-0.41, 1.77, 8.88], [1.77, 9.16, 9.69], [-0.46, 3.9, 9.77], [0.46, 10.47, 11.02], [-1.78, 2.59, 11.06], [-3.97, 3.97, 11.88], [2.64, 9.21, 11.92], [-2.64, 2.64, 13.2], [-0.41, 1.78, 13.25], [1.77, 9.15, 14.05], [-0.46, 3.91, 14.1], [0.46, 10.46, 15.34], [-1.78, 2.6, 15.4], [-3.98, 3.98, 16.21], [2.65, 9.21, 16.22], [-2.67, 2.67, 17.47], [-0.47, 1.75, 17.64], [1.74, 9.23, 18.3], [-0.52, 3.85, 18.45], [-5.94, 4.63, 31.66], [-3.76, 3.53, 30.67], [-1.56, 10.64, 30.43], [-3.76, 11.74, 30.43], [-5.95, 4.63, 29.24], [-2.66, 11.19, 27.94], [-4.3, 2.45, 27.97], [-1.03, 9.0, 27.97], [-5.94, 4.63, 26.66], [-3.76, 3.54, 25.4], [-1.57, 10.65, 25.4], [-3.76, 11.74, 25.4], [-5.93, 4.62, 24.03], [-2.65, 11.19, 22.78], [-4.32, 2.44, 22.83], [-1.06, 9.01, 22.86], [-5.94, 4.61, 21.24], [-3.56, 3.33, 20.24], [-1.53, 10.65, 20.21], [-3.7, 11.79, 20.35], [-1.57, 2.44, 31.66], [0.62, 1.35, 30.67], [2.81, 8.45, 30.43], [0.61, 9.55, 30.43], [-1.57, 2.44, 29.24], [1.71, 9.0, 27.94], [0.07, 0.26, 27.97], [3.35, 6.81, 27.97], [-1.57, 2.44, 26.66], [0.62, 1.35, 25.4], [2.81, 8.46, 25.4], [0.62, 9.55, 25.4], [-1.57, 2.44, 24.13], [1.72, 9.01, 22.96], [0.12, 0.25, 22.84], [3.38, 6.81, 22.84], [-1.5, 2.43, 21.56], [0.5, 1.54, 20.11], [2.83, 8.56, 20.6], [0.59, 9.46, 20.54], [-3.75, 9.01, 31.66], [-1.57, 7.91, 30.67], [-3.75, 6.26, 30.43], [-5.95, 7.37, 30.43], [-3.76, 9.0, 29.24], [-4.85, 6.82, 27.94], [-2.11, 6.82, 27.97], [-3.21, 4.62, 27.97], [-3.76, 9.0, 26.66], [-1.57, 7.91, 25.4], [-3.76, 6.27, 25.4], [-5.94, 7.36, 25.4], [-3.76, 9.01, 24.04], [-4.85, 6.81, 22.79], [-2.16, 6.83, 22.86], [-3.24, 4.62, 22.85], [-3.81, 9.01, 21.26], [-1.63, 7.79, 20.3], [-3.84, 6.18, 20.19], [-5.99, 7.39, 20.36], [0.62, 6.82, 31.66], [2.81, 5.72, 30.67], [0.62, 4.08, 30.43], [-1.58, 5.18, 30.43], [0.62, 6.82, 29.24], [-0.48, 4.63, 27.94], [2.26, 4.63, 27.97], [1.16, 2.43, 27.97], [0.62, 6.82, 26.66], [2.81, 5.72, 25.4], [0.62, 4.08, 25.4], [-1.57, 5.18, 25.4], [0.62, 6.82, 24.14], [-0.47, 4.64, 22.97], [2.3, 4.64, 22.87], [1.2, 2.43, 22.85], [0.63, 6.84, 21.58], [2.79, 5.92, 20.15], [0.67, 4.2, 20.61], [-1.6, 5.15, 20.58]], "relaxed_positions_A": [[-3.9, 6.13, 6.8], [-1.71, 6.94, 6.74], [-3.96, 8.32, 7.38], [-1.73, 4.79, 7.61], [-2.64, 7.03, 8.89], [-0.41, 6.15, 8.88], [-2.61, 4.78, 9.69], [-0.46, 8.28, 9.77], [-3.92, 6.1, 11.02], [-1.78, 6.97, 11.06], [-3.97, 8.34, 11.88], [-1.73, 4.83, 11.92], [-2.64, 7.02, 13.2], [-0.41, 6.15, 13.25], [-2.6, 4.8, 14.06], [-0.47, 8.29, 14.11], [-3.91, 6.12, 15.4], [-1.72, 6.96, 15.53], [-3.94, 8.34, 16.25], [-1.74, 4.83, 16.26], [-2.69, 7.09, 17.64], [0.17, 6.38, 19.1], [-2.61, 4.86, 18.29], [-0.47, 8.45, 18.33], [-3.9, 10.51, 6.8], [-1.71, 11.31, 6.74], [-3.96, 12.69, 7.38], [-1.73, 9.17, 7.61], [-2.64, 11.4, 8.89], [-0.41, 10.52, 8.88], [-2.61, 9.16, 9.69], [-4.84, 3.9, 9.77], [-3.92, 10.47, 11.02], [-1.78, 11.34, 11.06], [-3.97, 12.72, 11.88], [-1.73, 9.21, 11.92], [-2.64, 11.4, 13.2], [-0.41, 10.53, 13.25], [-2.59, 9.15, 14.07], [-4.84, 3.93, 14.11], [-3.9, 10.48, 15.39], [-1.77, 11.36, 15.46], [-3.94, 12.72, 16.25], [-1.74, 9.23, 16.31], [-2.67, 11.39, 17.67], [-0.41, 10.6, 17.72], [-2.74, 9.24, 18.48], [-4.86, 4.0, 18.43], [0.47, 1.76, 6.8], [-6.08, 6.94, 6.74], [0.42, 3.94, 7.38], [-6.11, 4.79, 7.61], [-7.01, 7.03, 8.89], [-4.78, 6.15, 8.88], [-6.98, 4.78, 9.69], [-4.84, 8.28, 9.77], [0.46, 1.72, 11.02], [-6.16, 6.97, 11.06], [0.41, 3.97, 11.88], [-6.11, 4.83, 11.92], [-7.02, 7.02, 13.2], [-4.79, 6.15, 13.25], [-6.98, 4.79, 14.07], [-4.83, 8.28, 14.12], [0.46, 1.74, 15.4], [-6.16, 6.97, 15.46], [0.37, 3.98, 16.28], [-6.13, 4.84, 16.31], [-7.05, 6.97, 17.66], [-4.81, 6.19, 17.72], [-6.92, 4.75, 18.53], [-4.8, 8.33, 18.51], [0.47, 6.13, 6.8], [2.67, 6.94, 6.74], [0.42, 8.32, 7.38], [-6.11, 9.17, 7.61], [1.74, 7.03, 8.89], [-4.78, 10.52, 8.88], [1.77, 4.78, 9.69], [3.92, 8.28, 9.77], [0.46, 6.1, 11.02], [2.6, 6.97, 11.06], [0.41, 8.34, 11.88], [-6.11, 9.21, 11.92], [1.73, 7.02, 13.2], [-4.79, 10.53, 13.25], [1.78, 4.77, 14.05], [3.93, 8.29, 14.11], [0.48, 6.07, 15.35], [2.61, 6.95, 15.44], [0.41, 8.28, 16.23], [-6.08, 9.18, 16.27], [1.75, 7.01, 17.58], [-4.8, 10.51, 17.72], [1.71, 4.73, 18.28], [3.87, 8.31, 18.39], [0.47, 10.51, 6.8], [-1.71, 2.56, 6.74], [-3.96, 3.94, 7.38], [2.64, 9.17, 7.61], [-2.64, 2.65, 8.89], [-0.41, 1.77, 8.88], [1.77, 9.16, 9.69], [-0.46, 3.9, 9.77], [0.46, 10.47, 11.02], [-1.78, 2.59, 11.06], [-3.97, 3.97, 11.88], [2.64, 9.21, 11.92], [-2.64, 2.64, 13.2], [-0.41, 1.78, 13.25], [1.77, 9.15, 14.06], [-0.45, 3.91, 14.11], [0.45, 10.47, 15.38], [-1.79, 2.6, 15.42], [-3.99, 3.98, 16.23], [2.65, 9.2, 16.25], [-2.68, 2.69, 17.53], [-0.46, 1.77, 17.65], [1.73, 9.25, 18.32], [-0.52, 3.87, 18.47], [-5.95, 4.62, 31.73], [-3.76, 3.53, 30.74], [-1.57, 10.63, 30.5], [-3.77, 11.74, 30.49], [-5.95, 4.62, 29.3], [-2.67, 11.19, 28.0], [-4.31, 2.44, 28.04], [-1.03, 8.99, 28.04], [-5.95, 4.62, 26.73], [-3.76, 3.53, 25.47], [-1.57, 10.64, 25.47], [-3.76, 11.73, 25.47], [-5.95, 4.62, 24.07], [-2.66, 11.19, 22.84], [-4.32, 2.44, 22.89], [-1.05, 9.0, 22.92], [-5.95, 4.61, 21.31], [-3.58, 3.37, 20.28], [-1.55, 10.64, 20.3], [-3.72, 11.78, 20.38], [-1.57, 2.44, 31.73], [0.61, 1.34, 30.74], [2.81, 8.45, 30.5], [0.61, 9.55, 30.49], [-1.57, 2.43, 29.3], [1.71, 9.0, 28.0], [0.07, 0.25, 28.04], [3.34, 6.8, 28.04], [-1.57, 2.43, 26.73], [0.61, 1.34, 25.47], [2.8, 8.45, 25.47], [0.62, 9.54, 25.47], [-1.57, 2.44, 24.18], [1.71, 9.0, 23.0], [0.1, 0.25, 22.89], [3.37, 6.8, 22.9], [-1.53, 2.41, 21.61], [0.43, 1.52, 20.14], [2.8, 8.5, 20.6], [0.59, 9.48, 20.55], [-3.76, 9.0, 31.73], [-1.57, 7.9, 30.74], [-3.76, 6.26, 30.5], [-5.96, 7.36, 30.49], [-3.76, 9.0, 29.3], [-4.86, 6.81, 28.0], [-2.12, 6.81, 28.04], [-3.22, 4.61, 28.04], [-3.76, 9.0, 26.73], [-1.57, 7.9, 25.47], [-3.76, 6.26, 25.47], [-5.95, 7.36, 25.47], [-3.76, 9.0, 24.09], [-4.86, 6.8, 22.85], [-2.15, 6.83, 22.93], [-3.23, 4.61, 22.91], [-3.82, 9.01, 21.36], [-1.61, 7.81, 20.35], [-3.85, 6.2, 20.28], [-6.03, 7.35, 20.41], [0.62, 6.81, 31.73], [2.8, 5.72, 30.74], [0.62, 4.07, 30.5], [-1.58, 5.17, 30.49], [0.61, 6.81, 29.3], [-0.48, 4.62, 28.0], [2.26, 4.63, 28.04], [1.16, 2.42, 28.04], [0.62, 6.81, 26.73], [2.8, 5.72, 25.47], [0.62, 4.07, 25.47], [-1.57, 5.17, 25.47], [0.61, 6.82, 24.19], [-0.48, 4.63, 23.0], [2.28, 4.63, 22.93], [1.19, 2.42, 22.9], [0.61, 6.83, 21.64], [2.8, 5.84, 20.22], [0.64, 4.16, 20.63], [-1.61, 5.15, 20.6]], "largest_force_eV_per_A": 0.057}, "notes_on_the_results": {"warnings": ["The joined cell has rearranged, moving an atom of Si in CoSi by 1.6 Å, and another search could end elsewhere.", "The crystals have begun to react or mix, and the values include that. These atoms have lost at least half of their shortest bonds to their own crystal, and are bonded to the other: 1 Si of CoSi (from Co to W)."]}, "run_times": ["structure search with the learned potential PET-MAD and D3 (200 atoms): 287 s on 16 vCPUs (Intel Xeon).", "r²SCAN+rVV10 relaxation of a slab in our DFT code, 5 runs (80 to 200 atoms): 60 to 1,233 s each on 16 vCPUs (Intel Xeon).", "r²SCAN+rVV10 single point of a slab in our DFT code, 2 runs (200 atoms): 322 to 366 s each on 60 vCPUs (AMD EPYC, Intel Xeon).", "r²SCAN+rVV10 single point of a slab in our DFT code, 3 runs (80 to 120 atoms): 67 to 189 s each on 16 vCPUs (Intel Xeon)."]}